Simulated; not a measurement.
{"formula": "PrIrGe2", "space_group": "Immm", "property": "Bader charges", "method": {"name": "r²SCAN, with Bader's analysis of the density", "program": "our DFT code", "known_error": "In our tests on ten compounds of lanthanides with 4f in the core, our DFT code's charge on the lanthanide was 0.03 to 0.08 e higher than VASP's, and no other element's differed by more."}, "notes": ["Sites are numbered by element in the order of the structure's list, and are given only where an element's atoms differ by 0.05 e or more.", "A Bader charge is not an oxidation state: in a salt it's usually smaller, and in an alloy it also counts how the atoms share the space.", "Our own script averages the atoms' charges, and gives any maximum of the density on a bond between two like atoms of a non-metal or metalloid to those atoms.", "Electrons between the atoms, as in an electride, count as an atom's unless the density has a maximum there.", "The values leave out spin–orbit coupling.", "The remaining notes are on the crystal's structure and ground state.", "Pr is calculated as trivalent, with its 4f electrons held in the core, so their moment and levels are left out. Its PAW file is pslibrary's, regenerated with an added f projector that was set by agreement with VASP.", "The ground state's values with spin–orbit coupling are our DFT code's without it, plus the changes that VASP finds in r²SCAN, since our DFT code can't add it with our PAW files that hold 4f electrons in the core."], "values": {"mean_charges_e": {"Pr": 1.59, "Ir": -1.27, "Ge": -0.16}, "charges_of_unlike_sites_e": {"Pr1": 1.64, "Pr2": 1.53, "Ge1": -0.12, "Ge2": -0.56, "Ge3": 0.02}, "mean_basin_volumes_Å3": {"Pr": 19.7, "Ir": 22.8, "Ge": 18.9}}, "structure": {"cell": {"a": 4.401, "b": 8.98, "c": 16.279}, "sites": [["Pr", "4g", 0, 0.2416, 0], ["Pr", "4i", 0, 0, 0.2069], ["Ir", "8l", 0, 0.2465, 0.3534], ["Ge", "4i", 0, 0, 0.4216], ["Ge", "4j", 0.5, 0, 0.0773], ["Ge", "8l", 0, 0.3444, 0.1989]], "relaxed_in": "r²SCAN", "starting_structure": "a calculated one from the Materials Project"}, "ground_state": {"method": "r²SCAN", "program": "our DFT code", "energy_above_hull_meV_per_atom": 5, "magnetic_order_without_4f_moments": "none"}, "notes_on_the_results": {"notes": ["The remaining notes are on the crystal's structure and ground state.", "The crystal lies 5 meV per atom above another structure of this formula, one built by analogy with a form of PrCoGe₂, in space group Cmcm."]}, "run_times": {"this_property": ["Our DFT code, r²SCAN single point with Bader charges (16 atoms, 288 k-points): 25 s on 16 vCPUs (AMD EPYC)."]}}